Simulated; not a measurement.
{"formula": "Nb14VRu", "space_group": "P4/mmm", "property": "Bader charges", "method": {"name": "r²SCAN, with Bader's analysis of the density", "program": "our DFT code", "known_error": "In our tests on over 100 crystals, our DFT code's and VASP's mean charges of an element differed by 0.01 e in the median, and by about 0.3 e at most, in perchlorates, where our DFT code's match a calculation with all the electrons."}, "notes": ["Sites are numbered by element in the order of the structure's list, and are given only where an element's atoms differ by 0.05 e or more.", "A Bader charge is not an oxidation state: in a salt it's usually smaller, and in an alloy it also counts how the atoms share the space.", "Our own script averages the atoms' charges, and gives any maximum of the density on a bond between two like atoms of a non-metal or metalloid to those atoms.", "Electrons between the atoms, as in an electride, count as an atom's unless the density has a maximum there.", "The remaining notes are on the crystal's structure and ground state.", "r²SCAN can give a metal moments that are too large, or that the real one lacks, and can choose the wrong order."], "structure": {"cell": {"a": 6.526, "c": 6.551}, "sites": [["Nb", "1a", 0, 0, 0], ["Nb", "1c", 0.5, 0.5, 0], ["Nb", "2e", 0, 0.5, 0.5], ["Nb", "2f", 0, 0.5, 0], ["Nb", "8r", 0.2517, 0.2517, 0.2549], ["V", "1b", 0, 0, 0.5], ["Ru", "1d", 0.5, 0.5, 0.5]], "relaxed_in": "r²SCAN", "starting_structure": "a calculated one from the Alexandria database"}, "values": {"mean_charges_e": {"Nb": 0.08, "V": 0.25, "Ru": -1.44}, "charges_of_unlike_sites_e": {"Nb1": -0.11, "Nb2": 0.03, "Nb3": 0.01, "Nb4": 0.04, "Nb5": 0.15}, "mean_basin_volumes_Å3": {"Nb": 17.5, "V": 14.0, "Ru": 20.7}}, "ground_state": {"method": "r²SCAN", "program": "our DFT code", "energy_above_hull_meV_per_atom": 17, "magnetic_order": "antiferromagnetic"}, "run_times": {"this_property": ["Our DFT code, r²SCAN single point with Bader charges (32 atoms, 7×7×7 k-mesh, spin-polarised): 2.0 min on 16 vCPUs (Intel Xeon)."]}}